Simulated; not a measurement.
{"formula": "CaF2", "space_group": "Fm-3m", "property": "the electronic and static permittivities, Born charges and optical vibrations at Γ", "method": {"name": "the dielectric response, starting from the crystal as relaxed in RPBE", "program": "our DFT code", "run_in": "RPBE", "as_run": ["Our DFT code calculated the response to a field and the vibrations at Γ by perturbation theory in RPBE, for the relaxed crystal."], "by_quantity": ["birefringence: RPBE, of the electrons alone, at long wavelengths; in size", "refractive index: RPBE, of the electrons alone, at long wavelengths"], "in_general": "Perturbation theory gives the electronic permittivity and, except in most magnets, the Born charges. Where it can't take the ground state's functional, another stands in. Harmonic vibrations give the ions' part. Against measurements, r²SCAN's electronic permittivity was typically 5% off (HSE06's 2%), at worst 31% high or 66% low, and the top frequency 3%. Across 120 crystals, r²SCAN's static permittivity was typically 4% off below 20, and 21% above. Our DFT code gives the electrons' response and force constants. A repeat uses VASP. Our own scripts take slopes where runs give only forces or Berry phases, impose symmetry and sum rules, find the modes, and apply Gonze and Lee's formulas."}, "notes": ["Our DFT code calculated the response to a field and the vibrations at Γ by perturbation theory in RPBE, for the relaxed crystal."], "structure": {"cell": {"a": 5.611}, "sites": [["Ca", "4a", 0, 0, 0], ["F", "8c", 0.25, 0.25, 0.25]], "relaxed_in": "RPBE", "starting_structure": "a measured one from the Crystallography Open Database"}, "values": {"electronic_permittivity": 2.21, "static_permittivity": 10.2, "refractive_index": 1.486, "birefringence": 0, "lowest_optical_vibration_at_Γ_in_cm⁻¹": 199, "highest_vibration_at_Γ_without_the_longitudinal_shift_in_cm⁻¹": 288, "highest_vibration_at_Γ_with_the_longitudinal_shift_in_cm⁻¹": 430}, "notes_on_the_results": {"notes": ["Electronic permittivity ε∞, with the ions held: 2.21. Well below the gap and above the vibrations, the mean gives a refractive index of 1.486.", "Born charges in e, as means over directions: Ca +2.37, F −1.18.", "Static permittivity, with the ions free and the cell held: 10.2. The ions' part comes from the vibration at 199 cm⁻¹, whose kinetic energy is 51% F and 49% Ca.", "Optical vibrations at Γ, without the longitudinal shift, in cm⁻¹: 199* (×3), 288 (×3). Those marked * are infrared-active. The lowest one's kinetic energy is 51% F and 49% Ca, and the highest one's 100% F. With the field that a long polar wave brings, the highest frequency in any direction is 430 cm⁻¹, and that vibration's kinetic energy is 51% F and 49% Ca."]}, "run_times": {"this_calculation": ["Our DFT code, RPBE DFPT Γ-point phonons, permittivity and Born charges with their ground state (3 atoms, 6×6×6 k-mesh): 22 s on 4 vCPUs (Intel Xeon)."]}}